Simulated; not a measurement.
{"material": "monolayer Sb₂Te₃ on VSe₂", "family": "contacts to monolayer semiconductors", "design": {"channel": "Sb2Te3", "contact": "VSe2", "face": null}, "system": "monolayer Sb₂Te₃ on VSe₂", "channel": "Sb₂Te₃", "contact": "VSe₂", "contact_structure": "1T", "contact_face": "(0001)", "method": "One unstrained sheet on a slab of the contact, relaxed in r²SCAN+rVV10 by our DFT code, with 0.1 eV of Gaussian smearing, from a structure that the learned potential PET-MAD had chosen and relaxed. The free sheet's HSE06 band edges, with spin–orbit shifts from r²SCAN in VASP, are placed by the electrostatic potential at the sheet's innermost atoms. The values are the cells' weighted mean.", "check_against_measurements": {"summary": "Against published spectra of 18 monolayers on clean conductors (such as those of Bruix et al.), hole barriers were 0.20 eV off (root mean square, and 0.64 at worst), and the change from one channel to another 0.13 eV off, while three monolayer transistors' electron barriers (Xing et al. and Liu et al.) were 0.16 to 0.63 eV under the calculated ones. The change from one contact to another is much less sure: in those spectra it was 0.23 eV off, no better than predicting no change (0.20), and in devices, mostly of thicker flakes that were calculated as one sheet, it was 0.34 eV off against 0.42, a gain that rests on one laboratory's series, with only 5 of 14 large calculated changes measured at half their size or more. One more measured contact gave no result, as its relaxation didn't settle. A later comparison, with one spectrum each of MoSSe, WSSe, PtTe₂, phosphorene, arsenene and PbI₂ (such as that of Sakano et al.), was worse: their hole barriers were 0.38 eV off (0.73 for phosphorene), and a change of channel 0.41 eV, against 0.73 for predicting none. Beyond those, only the dichalcogenides of Mo and W, PtSe₂, InSe and GaSe were compared. The other properties, the metallic compounds and most of the other contacts weren't.", "properties": {"electron barrier": {"bar": "missed, with an error of 0.23 eV in a change of contact in spectra, against 0.20 for predicting no change, though it met the bar in devices and, over all the spectra, for a change of channel", "least_change_taken_as_resolved": "0.45 eV"}, "hole barrier": {"bar": "missed, with an error of 0.23 eV in a change of contact in spectra, against 0.20 for predicting no change, though it met the bar in devices and, over all the spectra, for a change of channel", "least_change_taken_as_resolved": "0.45 eV"}}, "failed": {"a barrier's change between two contacts, against spectra": "an error in a change of 0.23 eV, against a bar of 0.40 and 0.20 for predicting no change, though it beat that against devices"}}, "limits": "This is an ideal, clean and static contact to an undoped sheet, unlike a metal that is evaporated straight onto one. The free sheet's edges are moved rigidly, which leaves out the contact's screening of the gap and the mixing of their states. Barriers read from transistors can be far lower. Only pure Fe, Co and Ni have spin, and no charge density wave is looked for, though a contact's free top layer can relax into one. The sheet can shift one thin slab's work function by up to about 0.3 eV.", "definitions": "The electron barrier is the sheet's conduction edge less the Fermi level, and the hole barrier the Fermi level less its valence edge. The spacing is between the two facing planes of atoms. The work of separation parts the two without letting either relax.", "free_sheet": {"structure": "quintuple layer", "lattice_A": [4.263, 4.263], "ionisation_energy_eV": 5.16, "electron_affinity_eV": 4.426}, "values": {"electron_barrier_eV": 0.424, "hole_barrier_eV": 0.31, "work_function_of_slab_underside_eV": 5.227, "vacuum_level_change_on_adding_sheet_eV": -0.366, "rigid_work_of_separation_J_per_m2": 0.29, "spacing_between_outer_planes_A": 3.42}, "cells": [{"contact_thickness": "2 layers", "contact_strains": [-0.0329, -0.0329], "area_A2": 62.96, "weight": 0.338, "values": {"electron_barrier_eV": 0.407, "hole_barrier_eV": 0.327, "work_function_of_slab_underside_eV": 5.114, "vacuum_level_change_on_adding_sheet_eV": -0.269, "rigid_work_of_separation_J_per_m2": 0.285, "spacing_between_outer_planes_A": 3.478}, "largest_force_eV_per_A": 0.011, "structure_from_learned_potential": {"cell_A": [[8.527, 0.0, 0.0], [-4.263, 7.384, 0.0], [0.0, 0.0, 34.625]], "symbols": ["Sb", "Sb", "Te", "Te", "Te", "Sb", "Sb", "Te", "Te", "Te", "Sb", "Sb", "Te", "Te", "Te", "Sb", "Sb", "Te", "Te", "Te", "Se", "Se", "Se", "Se", "Se", "Se", "Se", "V", "V", "V", "V", "V", "V", "V", "Se", "Se", "Se", "Se", "Se", "Se", "Se", "Se", "Se", "Se", "Se", "Se", "Se", "Se", "V", "V", "V", "V", "V", "V", "V", "Se", "Se", "Se", "Se", "Se", "Se", "Se"], "positions_A": [[0.753, 3.127, 21.961], [0.749, 5.587, 25.908], [2.893, 4.359, 23.925], [0.749, 3.128, 27.615], [0.737, 5.564, 20.234], [-1.381, 6.824, 21.92], [-1.384, 9.277, 25.906], [0.751, 8.053, 23.916], [-1.376, 6.82, 27.624], [-1.385, 9.31, 20.234], [5.023, 3.13, 21.918], [5.011, 5.586, 25.934], [7.143, 4.368, 23.927], [5.008, 3.12, 27.625], [5.017, 5.593, 20.21], [2.886, 6.814, 21.916], [2.879, 9.28, 25.91], [5.008, 8.041, 23.926], [2.878, 6.825, 27.625], [2.913, 9.278, 20.228], [-0.007, 0.005, 16.694], [3.045, 1.044, 16.663], [0.611, 3.166, 16.695], [-1.82, 5.279, 16.69], [6.078, 2.118, 16.671], [3.652, 4.217, 16.696], [1.225, 6.34, 16.663], [1.202, 1.401, 15.086], [4.25, 2.465, 15.076], [1.838, 4.561, 15.087], [-0.602, 6.67, 15.07], [-1.209, 3.527, 15.088], [4.872, 5.626, 15.096], [6.703, 0.368, 15.075], [-0.61, 1.768, 13.483], [2.43, 2.811, 13.485], [0.008, 4.921, 13.484], [-2.441, 7.032, 13.492], [5.482, 3.875, 13.496], [3.049, 5.98, 13.496], [4.872, 0.708, 13.48], [0.0, 0.0, 10.196], [3.045, 1.055, 10.196], [0.609, 3.165, 10.196], [-1.827, 5.274, 10.196], [6.09, 2.11, 10.196], [3.654, 4.22, 10.196], [1.218, 6.329, 10.196], [1.218, 1.406, 8.601], [4.263, 2.461, 8.601], [1.827, 4.571, 8.601], [-0.609, 6.681, 8.601], [-1.218, 3.516, 8.601], [4.872, 5.626, 8.601], [6.7, 0.352, 8.601], [-0.609, 1.758, 7.0], [2.436, 2.813, 7.0], [0.0, 4.923, 7.0], [-2.436, 7.033, 7.0], [5.481, 3.868, 7.0], [3.045, 5.978, 7.0], [4.872, 0.703, 7.0]]}, "structure_after_dft": {"cell_A": [[8.527, 0.0, 0.0], [-4.263, 7.384, 0.0], [0.0, 0.0, 34.625]], "symbols": ["Sb", "Sb", "Te", "Te", "Te", "Sb", "Sb", "Te", "Te", "Te", "Sb", "Sb", "Te", "Te", "Te", "Sb", "Sb", "Te", "Te", "Te", "Se", "Se", "Se", "Se", "Se", "Se", "Se", "V", "V", "V", "V", "V", "V", "V", "Se", "Se", "Se", "Se", "Se", "Se", "Se", "Se", "Se", "Se", "Se", "Se", "Se", "Se", "V", "V", "V", "V", "V", "V", "V", "Se", "Se", "Se", "Se", "Se", "Se", "Se"], "positions_A": [[0.751, 3.127, 21.856], [0.749, 5.591, 25.82], [2.89, 4.358, 23.832], [0.752, 3.128, 27.516], [0.738, 5.568, 20.144], [-1.384, 6.817, 21.84], [-1.376, 9.282, 25.82], [0.751, 8.052, 23.829], [-1.378, 6.821, 27.518], [-1.385, 9.302, 20.145], [5.014, 3.132, 21.836], [5.015, 5.59, 25.819], [7.144, 4.365, 23.834], [5.014, 3.125, 27.518], [5.012, 5.591, 20.127], [2.887, 6.818, 21.835], [2.883, 9.278, 25.824], [5.011, 8.042, 23.834], [2.882, 6.821, 27.518], [2.904, 9.278, 20.137], [-0.003, 0.004, 16.676], [3.043, 1.034, 16.638], [0.612, 3.165, 16.672], [-1.818, 5.272, 16.672], [6.071, 2.122, 16.647], [3.649, 4.217, 16.68], [1.234, 6.344, 16.639], [1.193, 1.393, 15.065], [4.216, 2.463, 15.055], [1.848, 4.563, 15.065], [-0.584, 6.646, 15.05], [-1.208, 3.533, 15.067], [4.873, 5.622, 15.068], [6.713, 0.402, 15.055], [-0.609, 1.771, 13.462], [2.425, 2.808, 13.466], [0.012, 4.916, 13.464], [-2.439, 7.026, 13.482], [5.479, 3.872, 13.486], [3.05, 5.982, 13.486], [4.871, 0.707, 13.472], [0.0, 0.0, 10.296], [3.045, 1.055, 10.296], [0.609, 3.165, 10.296], [-1.827, 5.274, 10.296], [6.09, 2.11, 10.296], [3.654, 4.22, 10.296], [1.218, 6.329, 10.296], [1.218, 1.406, 8.711], [4.263, 2.461, 8.711], [1.827, 4.571, 8.711], [-0.609, 6.681, 8.711], [-1.218, 3.516, 8.711], [4.872, 5.626, 8.711], [6.7, 0.352, 8.711], [-0.609, 1.758, 7.108], [2.436, 2.813, 7.108], [0.0, 4.923, 7.108], [-2.436, 7.033, 7.108], [5.481, 3.868, 7.108], [3.045, 5.978, 7.108], [4.872, 0.703, 7.108]]}}, {"contact_thickness": "2 layers", "contact_strains": [0.0168, 0.0168], "area_A2": 188.89, "weight": 0.662, "values": {"electron_barrier_eV": 0.433, "hole_barrier_eV": 0.301, "work_function_of_slab_underside_eV": 5.285, "vacuum_level_change_on_adding_sheet_eV": -0.416, "rigid_work_of_separation_J_per_m2": 0.292, "spacing_between_outer_planes_A": 3.39}, "largest_force_eV_per_A": 0.006, "structure_from_learned_potential": {"cell_A": [[0.0, 14.769, 0.0], [-12.79, -7.384, 0.0], [0.0, 0.0, 34.114]], "symbols": ["Sb", "Sb", "Te", "Te", "Te", "Sb", "Sb", "Te", "Te", "Te", "Sb", "Sb", "Te", "Te", "Te", "Sb", "Sb", "Te", "Te", "Te", "Sb", "Sb", "Te", "Te", "Te", "Sb", "Sb", "Te", "Te", "Te", "Sb", "Sb", "Te", "Te", "Te", "Sb", "Sb", "Te", "Te", "Te", "Sb", "Sb", "Te", "Te", "Te", "Sb", "Sb", "Te", "Te", "Te", "Sb", "Sb", "Te", "Te", "Te", "Sb", "Sb", "Te", "Te", "Te", "Se", "Se", "Se", "Se", "Se", "Se", "Se", "Se", "Se", "Se", "Se", "Se", "Se", "Se", "Se", "Se", "Se", "Se", "Se", "V", "V", "V", "V", "V", "V", "V", "V", "V", "V", "V", "V", "V", "V", "V", "V", "V", "V", "V", "Se", "Se", "Se", "Se", "Se", "Se", "Se", "Se", "Se", "Se", "Se", "Se", "Se", "Se", "Se", "Se", "Se", "Se", "Se", "Se", "Se", "Se", "Se", "Se", "Se", "Se", "Se", "Se", "Se", "Se", "Se", "Se", "Se", "Se", "Se", "Se", "Se", "Se", "V", "V", "V", "V", "V", "V", "V", "V", "V", "V", "V", "V", "V", "V", "V", "V", "V", "V", "V", "Se", "Se", "Se", "Se", "Se", "Se", "Se", "Se", "Se", "Se", "Se", "Se", "Se", "Se", "Se", "Se", "Se", "Se", "Se"], "positions_A": [[-17.585, 5.054, 21.406], [-17.59, 7.519, 25.398], [-15.452, 6.298, 23.417], [-17.586, 5.054, 27.111], [-17.597, 7.526, 19.699], [-13.334, 5.049, 21.418], [-13.326, 7.516, 25.404], [-11.191, 6.29, 23.397], [-13.326, 5.064, 27.113], [-13.35, 7.532, 19.728], [-15.461, 8.756, 21.412], [-15.464, 11.205, 25.406], [-13.319, 9.982, 23.403], [-15.448, 8.753, 27.113], [-15.453, 11.234, 19.71], [-17.574, 12.439, 21.417], [-17.59, 14.903, 25.407], [-15.455, 13.673, 23.413], [-17.583, 12.44, 27.11], [-17.557, 14.888, 19.714], [-11.186, 8.754, 21.426], [-11.19, 11.207, 25.404], [-9.052, 9.978, 23.404], [-11.188, 8.749, 27.114], [-11.175, 11.251, 19.723], [-13.32, 12.456, 21.424], [-13.32, 14.897, 25.408], [-11.183, 13.666, 23.415], [-13.315, 12.442, 27.111], [-13.325, 14.916, 19.712], [-15.452, 16.13, 21.428], [-15.454, 18.598, 25.405], [-13.318, 17.366, 23.41], [-15.455, 16.133, 27.109], [-15.474, 18.584, 19.71], [-6.909, 8.743, 21.421], [-6.926, 11.216, 25.402], [-4.791, 9.986, 23.416], [-6.93, 8.741, 27.112], [-6.898, 11.211, 19.707], [-9.048, 12.451, 21.408], [-9.053, 14.898, 25.399], [-6.921, 13.674, 23.432], [-9.058, 12.436, 27.112], [-9.048, 14.908, 19.7], [-11.193, 16.132, 21.416], [-11.186, 18.588, 25.404], [-9.061, 17.359, 23.425], [-11.194, 16.138, 27.111], [-11.209, 18.57, 19.717], [-6.923, 16.131, 21.396], [-6.932, 18.588, 25.4], [-4.802, 17.368, 23.429], [-6.929, 16.135, 27.113], [-6.913, 18.573, 19.705], [-9.05, 19.812, 21.418], [-9.061, 22.285, 25.404], [-6.932, 21.055, 23.41], [-9.065, 19.827, 27.113], [-9.026, 22.266, 19.73], [-11.446, -4.303, 16.208], [-8.104, -3.898, 16.256], [-10.106, -1.186, 16.293], [-12.103, 1.562, 16.303], [-6.735, -0.783, 16.328], [-8.755, 1.96, 16.311], [-10.759, 4.692, 16.224], [-3.336, -0.39, 16.288], [-5.38, 2.336, 16.322], [-7.424, 5.081, 16.267], [-9.441, 7.782, 16.183], [0.024, 0.001, 16.189], [-2.002, 2.698, 16.262], [-4.048, 5.442, 16.313], [-6.086, 8.175, 16.278], [-0.669, 5.805, 16.299], [-2.689, 8.556, 16.325], [-4.711, 11.276, 16.31], [-1.315, 11.677, 16.275], [-9.88, -3.095, 14.712], [-6.504, -2.717, 14.772], [-8.527, 0.004, 14.788], [-10.539, 2.711, 14.746], [-5.162, 0.382, 14.79], [-7.167, 3.109, 14.776], [-9.183, 5.827, 14.679], [-1.804, 0.767, 14.705], [-3.816, 3.499, 14.771], [-5.817, 6.224, 14.753], [-7.841, 8.948, 14.697], [-11.221, -6.217, 14.642], [-0.462, 3.893, 14.718], [-2.469, 6.61, 14.785], [-4.477, 9.326, 14.775], [-11.901, -0.386, 14.768], [-1.12, 9.704, 14.771], [-3.14, 12.42, 14.761], [-12.562, 5.424, 14.686], [-11.677, -2.313, 13.206], [-8.289, -1.923, 13.232], [-10.315, 0.768, 13.24], [-12.34, 3.469, 13.208], [-6.952, 1.163, 13.258], [-8.957, 3.863, 13.208], [-10.99, 6.593, 13.147], [-3.614, 1.557, 13.229], [-5.605, 4.273, 13.239], [-7.601, 6.999, 13.185], [-9.635, -5.031, 13.162], [-0.247, 1.954, 13.166], [-2.262, 4.676, 13.229], [-4.251, 7.392, 13.241], [-6.258, 10.123, 13.222], [-0.902, 7.77, 13.244], [-2.912, 10.486, 13.24], [-4.937, -1.55, 13.248], [-1.588, 13.588, 13.193], [-11.444, -4.275, 10.066], [-8.078, -3.886, 10.066], [-10.097, -1.166, 10.066], [-12.117, 1.555, 10.066], [-6.732, -0.777, 10.066], [-8.751, 1.943, 10.066], [-10.77, 4.664, 10.066], [-3.366, -0.389, 10.066], [-5.385, 2.332, 10.066], [-7.405, 5.052, 10.066], [-9.424, 7.773, 10.066], [0.0, 0.0, 10.066], [-2.019, 2.72, 10.066], [-4.039, 5.441, 10.066], [-6.058, 8.162, 10.066], [-0.673, 5.83, 10.066], [-2.693, 8.55, 10.066], [-4.712, 11.271, 10.066], [-1.346, 11.659, 10.066], [-9.873, -3.109, 8.538], [-6.507, -2.72, 8.538], [-8.527, 0.0, 8.538], [-10.546, 2.72, 8.538], [-5.161, 0.389, 8.538], [-7.18, 3.109, 8.538], [-9.2, 5.83, 8.538], [-1.795, 0.777, 8.538], [-3.814, 3.498, 8.538], [-5.834, 6.218, 8.538], [-7.854, 8.939, 8.538], [-11.219, -6.218, 8.538], [-0.449, 3.886, 8.538], [-2.468, 6.607, 8.538], [-4.488, 9.328, 8.538], [-11.892, -0.389, 8.538], [-1.122, 9.716, 8.538], [-3.141, 12.437, 8.538], [-12.566, 5.441, 8.538], [-11.668, -2.332, 7.0], [-8.302, -1.943, 7.0], [-10.322, 0.777, 7.0], [-12.341, 3.498, 7.0], [-6.956, 1.166, 7.0], [-8.975, 3.886, 7.0], [-10.995, 6.607, 7.0], [-3.59, 1.555, 7.0], [-5.61, 4.275, 7.0], [-7.629, 6.996, 7.0], [-9.648, -5.052, 7.0], [-0.224, 1.943, 7.0], [-2.244, 4.664, 7.0], [-4.263, 7.384, 7.0], [-6.283, 10.105, 7.0], [-0.898, 7.773, 7.0], [-2.917, 10.493, 7.0], [-4.936, -1.555, 7.0], [-1.571, 13.603, 7.0]]}, "structure_after_dft": {"cell_A": [[0.0, 14.769, 0.0], [-12.79, -7.384, 0.0], [0.0, 0.0, 34.114]], "symbols": ["Sb", "Sb", "Te", "Te", "Te", "Sb", "Sb", "Te", "Te", "Te", "Sb", "Sb", "Te", "Te", "Te", "Sb", "Sb", "Te", "Te", "Te", "Sb", "Sb", "Te", "Te", "Te", "Sb", "Sb", "Te", "Te", "Te", "Sb", "Sb", "Te", "Te", "Te", "Sb", "Sb", "Te", "Te", "Te", "Sb", "Sb", "Te", "Te", "Te", "Sb", "Sb", "Te", "Te", "Te", "Sb", "Sb", "Te", "Te", "Te", "Sb", "Sb", "Te", "Te", "Te", "Se", "Se", "Se", "Se", "Se", "Se", "Se", "Se", "Se", "Se", "Se", "Se", "Se", "Se", "Se", "Se", "Se", "Se", "Se", "V", "V", "V", "V", "V", "V", "V", "V", "V", "V", "V", "V", "V", "V", "V", "V", "V", "V", "V", "Se", "Se", "Se", "Se", "Se", "Se", "Se", "Se", "Se", "Se", "Se", "Se", "Se", "Se", "Se", "Se", "Se", "Se", "Se", "Se", "Se", "Se", "Se", "Se", "Se", "Se", "Se", "Se", "Se", "Se", "Se", "Se", "Se", "Se", "Se", "Se", "Se", "Se", "V", "V", "V", "V", "V", "V", "V", "V", "V", "V", "V", "V", "V", "V", "V", "V", "V", "V", "V", "Se", "Se", "Se", "Se", "Se", "Se", "Se", "Se", "Se", "Se", "Se", "Se", "Se", "Se", "Se", "Se", "Se", "Se", "Se"], "positions_A": [[-17.59, 5.051, 21.356], [-17.588, 7.524, 25.345], [-15.452, 6.296, 23.363], [-17.584, 5.054, 27.047], [-17.598, 7.522, 19.656], [-13.334, 5.05, 21.371], [-13.325, 7.521, 25.35], [-11.193, 6.288, 23.341], [-13.325, 5.063, 27.044], [-13.346, 7.526, 19.679], [-15.458, 8.751, 21.365], [-15.461, 11.21, 25.349], [-13.319, 9.984, 23.348], [-15.446, 8.755, 27.047], [-15.452, 11.225, 19.658], [-17.573, 12.44, 21.356], [-17.585, 14.904, 25.351], [-15.454, 13.672, 23.355], [-17.582, 12.441, 27.045], [-17.57, 14.888, 19.653], [-11.189, 8.753, 21.384], [-11.186, 11.213, 25.351], [-9.052, 9.977, 23.349], [-11.186, 8.749, 27.045], [-11.174, 11.24, 19.672], [-13.32, 12.455, 21.363], [-13.317, 14.9, 25.35], [-11.185, 13.668, 23.363], [-13.314, 12.444, 27.043], [-13.322, 14.915, 19.65], [-15.455, 16.13, 21.356], [-15.452, 18.6, 25.351], [-13.322, 17.364, 23.354], [-15.454, 16.133, 27.042], [-15.476, 18.589, 19.655], [-6.917, 8.743, 21.372], [-6.92, 11.218, 25.348], [-4.791, 9.981, 23.359], [-6.927, 8.74, 27.044], [-6.911, 11.213, 19.662], [-9.055, 12.451, 21.36], [-9.051, 14.9, 25.346], [-6.921, 13.672, 23.382], [-9.055, 12.436, 27.048], [-9.05, 14.91, 19.655], [-11.196, 16.137, 21.358], [-11.186, 18.588, 25.349], [-9.062, 17.358, 23.372], [-11.194, 16.137, 27.045], [-11.206, 18.578, 19.667], [-6.924, 16.132, 21.348], [-6.93, 18.588, 25.348], [-4.799, 17.368, 23.376], [-6.927, 16.134, 27.05], [-6.918, 18.573, 19.658], [-9.053, 19.818, 21.371], [-9.056, 22.286, 25.351], [-6.93, 21.052, 23.354], [-9.065, 19.826, 27.046], [-9.041, 22.27, 19.682], [-11.45, -4.307, 16.2], [-8.111, -3.897, 16.246], [-10.109, -1.181, 16.292], [-12.102, 1.568, 16.311], [-6.738, -0.783, 16.317], [-8.748, 1.965, 16.303], [-10.754, 4.699, 16.218], [-3.338, -0.398, 16.28], [-5.375, 2.332, 16.313], [-7.416, 5.083, 16.261], [-9.443, 7.786, 16.171], [0.028, -0.004, 16.179], [-1.998, 2.69, 16.257], [-4.042, 5.438, 16.319], [-6.088, 8.176, 16.277], [-0.67, 5.805, 16.305], [-2.691, 8.555, 16.337], [-4.718, 11.273, 16.311], [-1.315, 11.674, 16.273], [-9.903, -3.08, 14.708], [-6.521, -2.72, 14.762], [-8.536, 0.019, 14.778], [-10.538, 2.727, 14.746], [-5.16, 0.372, 14.777], [-7.148, 3.119, 14.764], [-9.166, 5.839, 14.67], [-1.802, 0.748, 14.698], [-3.799, 3.496, 14.768], [-5.795, 6.23, 14.756], [-7.842, 8.953, 14.689], [-11.225, -6.215, 14.623], [-0.468, 3.903, 14.718], [-2.467, 6.616, 14.794], [-4.477, 9.322, 14.781], [-11.914, -0.367, 14.775], [-1.127, 9.699, 14.78], [-3.15, 12.399, 14.759], [-12.565, 5.414, 14.679], [-11.686, -2.298, 13.202], [-8.294, -1.918, 13.224], [-10.322, 0.772, 13.236], [-12.345, 3.459, 13.203], [-6.952, 1.163, 13.247], [-8.953, 3.861, 13.203], [-10.989, 6.586, 13.14], [-3.615, 1.556, 13.222], [-5.594, 4.276, 13.231], [-7.586, 6.998, 13.178], [-9.635, -5.022, 13.155], [-0.256, 1.958, 13.159], [-2.264, 4.685, 13.224], [-4.242, 7.392, 13.236], [-6.252, 10.122, 13.214], [-0.907, 7.772, 13.241], [-2.915, 10.476, 13.234], [-4.94, -1.556, 13.238], [-1.596, 13.576, 13.186], [-11.444, -4.275, 10.129], [-8.078, -3.886, 10.129], [-10.097, -1.166, 10.129], [-12.117, 1.555, 10.129], [-6.732, -0.777, 10.129], [-8.751, 1.943, 10.129], [-10.77, 4.664, 10.129], [-3.366, -0.389, 10.129], [-5.385, 2.332, 10.129], [-7.405, 5.052, 10.129], [-9.424, 7.773, 10.129], [0.0, 0.0, 10.129], [-2.019, 2.72, 10.129], [-4.039, 5.441, 10.129], [-6.058, 8.162, 10.129], [-0.673, 5.83, 10.129], [-2.693, 8.55, 10.129], [-4.712, 11.271, 10.129], [-1.346, 11.659, 10.129], [-9.873, -3.109, 8.605], [-6.507, -2.72, 8.605], [-8.527, 0.0, 8.605], [-10.546, 2.72, 8.605], [-5.161, 0.389, 8.605], [-7.18, 3.109, 8.605], [-9.2, 5.83, 8.605], [-1.795, 0.777, 8.605], [-3.814, 3.498, 8.605], [-5.834, 6.218, 8.605], [-7.854, 8.939, 8.605], [-11.219, -6.218, 8.605], [-0.449, 3.886, 8.605], [-2.468, 6.607, 8.605], [-4.488, 9.328, 8.605], [-11.892, -0.389, 8.605], [-1.122, 9.716, 8.605], [-3.141, 12.437, 8.605], [-12.566, 5.441, 8.605], [-11.668, -2.332, 7.064], [-8.302, -1.943, 7.064], [-10.322, 0.777, 7.064], [-12.341, 3.498, 7.064], [-6.956, 1.166, 7.064], [-8.975, 3.886, 7.064], [-10.995, 6.607, 7.064], [-3.59, 1.555, 7.064], [-5.61, 4.275, 7.064], [-7.629, 6.996, 7.064], [-9.648, -5.052, 7.064], [-0.224, 1.943, 7.064], [-2.244, 4.664, 7.064], [-4.263, 7.384, 7.064], [-6.283, 10.105, 7.064], [-0.898, 7.773, 7.064], [-2.917, 10.493, 7.064], [-4.936, -1.555, 7.064], [-1.571, 13.603, 7.064]]}}], "notes_on_the_results": {"notes": ["in the second cell, the contact's top layer has distorted, by up to 0.12 Å, as in a charge density wave that fits this cell or by the sheet's pull, while the slab's bottom was held flat, so the barriers and the step in the vacuum level include any change that this makes in the contact"]}, "run_times": ["starting structure from the learned potential PET-MAD, 2 runs (62 to 174 atoms): 30 to 31 s each on 16 vCPUs (AMD EPYC, Intel Xeon).", "r²SCAN+rVV10 relaxation in our DFT code (62 atoms): 501 s on 16 vCPUs (AMD EPYC).", "r²SCAN+rVV10 single point in our DFT code (62 atoms): 215 s on 16 vCPUs (AMD EPYC).", "r²SCAN+rVV10 single points on the whole and its two parts in our DFT code (62 atoms): 189 s on 16 vCPUs (AMD EPYC).", "r²SCAN+rVV10 relaxation in our DFT code (174 atoms): 2,940 s on 60 vCPUs (AMD EPYC).", "r²SCAN+rVV10 single point in our DFT code (174 atoms): 326 s on 60 vCPUs (AMD EPYC).", "r²SCAN+rVV10 single points on the whole and its two parts in our DFT code (174 atoms): 491 s on 60 vCPUs (AMD EPYC)."]}